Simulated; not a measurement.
{"formula": "CsDyCdTe3", "space_group": "Cmcm", "property": "phonon spectrum", "method": {"name": "harmonic phonons by finite displacements in r²SCAN+rVV10", "program": "Our DFT code for the forces and phonopy 4.13 for the interpolation, with our own scripts for the force constants and sums", "known_error": "In our tests of r²SCAN on insulators without moments, the highest optical frequency at Γ, without any longitudinal shift, was typically 1.3% from the measured one (91 crystals) and the entropy at 298 K 1.2% (62), with nine in ten within about 6 and 4%, but one soft polar mode was 30% too low."}, "notes": ["The force constants are from frozen waves at 6 distinct wavevectors, on a superlattice that is at least 8 Å across.", "The LO–TO splitting is from Born charges and ε∞ found by perturbation theory in our DFT code with r²SCAN.", "The optical frequencies at Γ are without the shift of the longitudinal modes.", "On a superlattice under 10 Å across the displacements may be off by 5% or more, since it has few of the long waves on which they rest.", "The sums over the modes are given whether or not the crystal survives to each temperature, and leave out anharmonicity and thermal expansion.", "The sums also lack the part of the 4f electrons that are held in the core.", "An instability between the calculated wavevectors could be missed, as could a weak one to a uniform strain.", "The Debye temperature is that of a Debye spectrum with the same mean frequency, and can lie far from the usual one, which rests on the sound waves.", "The dispersion's lines are in the reciprocal axes of the conventional cell, and run from Γ up to the wave that doubles the primitive cell. A point with * is interpolated, which is least sure for the lowest branches, and can make a real mode imaginary. At ζ = 0 the longitudinal modes have their shift for that direction. On a superlattice under 10 Å across, a low mode with * can be off by half or more, as one was in our test of HfVGe.", "Wavevectors q are in the reciprocal axes of the conventional cell. After ≡ comes the shortest equivalent one.", "Our tests of these vibrations against measurement had no crystal with a partly filled 4f shell in the core.", "The values leave out spin–orbit coupling.", "The remaining notes are on the crystal's structure and ground state.", "Dy is calculated as trivalent, with its 4f electrons held in the core, so their moment and levels are left out. Its PAW file is pslibrary's, regenerated with an added f projector that was set by agreement with VASP.", "The gap in r²SCAN+rVV10 is typically 20 to 30% too narrow, by our tests.", "With spin–orbit coupling a gap in r²SCAN+rVV10 is usually too narrow, so it needn't be nearer the real one than the gap without.", "The ground state's values with spin–orbit coupling are our DFT code's without it, plus the changes that VASP finds in r²SCAN, since our DFT code can't add it with our PAW files that hold 4f electrons in the core."], "caution": "The crystal's structure or ground state is in some doubt; see the notes after the results.", "values": {"has_imaginary_modes": false, "highest_frequency_cm-1": 174, "optical_frequencies_at_gamma_cm-1": [30, 38, 39, 40, 48, 51, 55, 56, 56, 56, 58, 64, 67, 69, 86, 88, 92, 97, 97, 99, 106, 108, 122, 122, 122, 128, 130, 131, 131, 143, 164, 166, 169], "highest_longitudinal_frequency_at_gamma_cm-1": 174, "frequencies_at_zone_boundary_cm-1": {"q = (1, 0, 0) ≡ (0, 1, 0)": [17, 22, 27, 31, 38, 39, 43, 44, 45, 45, 52, 56, 58, 61, 67, 68, 68, 86, 87, 94, 97, 97, 99, 106, 109, 121, 123, 123, 129, 130, 132, 132, 143, 164, 170, 172], "q = (0, 0, 1/2)": [18, 18, 23, 23, 38, 38, 48, 48, 51, 51, 56, 56, 58, 58, 65, 65, 75, 75, 87, 87, 97, 97, 104, 104, 124, 124, 125, 125, 131, 131, 136, 136, 152, 152, 172, 172], "q = (1, 0, 1/2) ≡ (0, 1, 1/2)": [24, 24, 31, 31, 40, 40, 44, 44, 51, 51, 52, 52, 55, 55, 64, 64, 76, 76, 87, 87, 97, 97, 104, 104, 125, 125, 126, 126, 128, 128, 131, 131, 153, 153, 172, 172], "q = (1/2, 1/2, 0)": [36, 37, 40, 42, 45, 47, 51, 54, 55, 56, 59, 60, 62, 71, 73, 78, 79, 88, 88, 94, 96, 105, 110, 110, 112, 113, 120, 120, 129, 130, 136, 141, 146, 150, 162, 170], "q = (1/2, 1/2, 1/2)": [38, 38, 40, 40, 49, 49, 52, 52, 56, 56, 61, 61, 67, 67, 74, 74, 81, 81, 90, 90, 100, 100, 107, 107, 117, 117, 121, 121, 129, 129, 141, 141, 145, 145, 167, 167]}, "dispersion_cm-1": {"(ζ, 0, 0)": {"ζ = 0": [0, 0, 0, 30, 38, 39, 40, 48, 51, 55, 56, 56, 56, 58, 64, 67, 69, 86, 88, 92, 97, 99, 106, 108, 121, 122, 122, 122, 128, 130, 131, 143, 151, 163, 166, 169], "ζ = 1/2*": [38, 38, 39, 41, 43, 48, 51, 51, 56, 58, 60, 60, 62, 71, 72, 78, 80, 88, 88, 94, 96, 105, 110, 110, 112, 113, 119, 120, 129, 130, 136, 141, 146, 150, 162, 170], "ζ = 1": [17, 22, 27, 31, 38, 39, 43, 44, 45, 45, 52, 56, 58, 61, 67, 68, 68, 86, 87, 94, 97, 97, 99, 106, 109, 121, 123, 123, 129, 130, 132, 132, 143, 164, 170, 172]}, "(0, ζ, 0)": {"ζ = 0": [0, 0, 0, 30, 38, 39, 40, 48, 51, 55, 56, 56, 57, 58, 64, 67, 78, 86, 88, 92, 97, 97, 99, 106, 108, 122, 122, 123, 128, 130, 131, 135, 143, 166, 169, 170], "ζ = 1/2*": [11, 15, 20, 29, 39, 40, 41, 42, 48, 52, 54, 55, 57, 61, 66, 67, 74, 86, 88, 93, 97, 97, 99, 106, 109, 122, 123, 123, 128, 130, 131, 133, 143, 165, 170, 171], "ζ = 1": [17, 22, 27, 31, 38, 39, 43, 44, 45, 45, 52, 56, 58, 61, 67, 68, 68, 86, 87, 94, 97, 97, 99, 106, 109, 121, 123, 123, 129, 130, 132, 132, 143, 164, 170, 172]}, "(0, 0, ζ)": {"ζ = 0": [0, 0, 0, 30, 38, 39, 40, 48, 51, 55, 56, 56, 56, 58, 64, 69, 70, 86, 88, 92, 97, 97, 99, 108, 122, 122, 122, 128, 130, 131, 131, 140, 143, 163, 166, 174], "ζ = 1/4*": [9, 12, 22, 26, 32, 43, 44, 45, 50, 55, 56, 56, 57, 58, 64, 68, 71, 84, 86, 87, 97, 97, 102, 107, 123, 123, 123, 127, 130, 131, 132, 139, 145, 159, 169, 174], "ζ = 1/2": [18, 18, 23, 23, 38, 38, 48, 48, 51, 51, 56, 56, 58, 58, 65, 65, 75, 75, 87, 87, 97, 97, 104, 104, 124, 124, 125, 125, 131, 131, 136, 136, 152, 152, 172, 172]}}, "density_of_states": {"bin_width_cm-1": 10, "percent_of_modes": [0, 1, 3, 6, 11, 13, 9, 6, 5, 7, 6, 4, 12, 3, 6, 2, 5, 1]}, "mean_frequency_cm-1": 89, "mean_frequency_by_element_cm-1": {"Cs": 53, "Dy": 87, "Cd": 100, "Te": 98}, "debye_temperature_of_the_mean_frequency_K": 171, "widest_gap_cm-1": 0, "zero_point_energy_meV_per_atom": 16.5, "vibrational_free_energy_meV_per_atom": {"50 K": 14, "100 K": 5, "200 K": -28, "298 K": -74, "600 K": -258, "1000 K": -563}, "vibrational_entropy_J_per_K_mol_atoms": {"50 K": 10.8, "100 K": 23.7, "200 K": 39.6, "298 K": 49.3, "600 K": 66.6, "1000 K": 79.3}, "isochoric_heat_capacity_J_per_K_mol_atoms": {"50 K": 15.1, "100 K": 21.4, "200 K": 24.0, "298 K": 24.5, "600 K": 24.8, "1000 K": 24.9}, "isochoric_specific_heat_at_298_K_J_per_g_K": 0.186, "mean_on_site_force_constant_N_per_m": {"Cs": 24, "Dy": 85, "Cd": 83, "Te": 82}, "rms_displacement_along_one_axis_at_298_K_Å": {"Cs": 0.16, "Dy": 0.115, "Cd": 0.134, "Te": 0.118}, "rms_displacement_along_one_axis_at_0_K_Å": {"Cs": 0.051, "Dy": 0.039, "Cd": 0.046, "Te": 0.041}, "rms_displacement_by_axis_at_298_K_Å": {"Cs": {"a": 0.149, "b": 0.144, "c": 0.184}, "Dy": {"a": 0.103, "b": 0.134, "c": 0.106}, "Cd": {"a": 0.128, "b": 0.153, "c": 0.117}, "Te": {"a": 0.114, "b": 0.125, "c": 0.114}}}, "structure": {"cell": {"a": 4.488, "b": 16.724, "c": 11.759}, "sites": [["Cs", "4c", 0, 0.2514, 0.25], ["Dy", "4a", 0, 0, 0], ["Cd", "4c", 0, 0.5412, 0.25], ["Te", "4c", 0, 0.9358, 0.25], ["Te", "8f", 0, 0.3753, 0.545]], "relaxed_in": "r²SCAN+rVV10", "starting_structure": "a calculated one from the Materials Project"}, "ground_state": {"method": "r²SCAN+rVV10", "program": "our DFT code", "energy_above_hull_meV_per_atom": 0, "magnetic_order_without_4f_moments": "none"}, "notes_on_the_results": {"notes": ["The zone's boundary is listed only where a wave doubles the cell. The softest mode there has 52% of its kinetic energy on Te, 31% on Dy and 15% on Cd, and moves the atoms mostly along c.", "The spectrum has no gap wider than 6 cm⁻¹.", "The remaining notes are on the crystal's structure and ground state.", "The ground state's band edges weren't searched for again with spin–orbit coupling, so its gap with that may be too wide."]}, "run_times": {"this_property": ["Our DFT code, r²SCAN+rVV10 single point (12 atoms, 80 k-points): 42 s on 4 vCPUs (AMD EPYC).", "Our DFT code, r²SCAN+rVV10 single point, 55 runs: from 18 s (12 atoms, 80 k-points) to 72 s (24 atoms, 40 k-points) on 16 vCPUs (AMD EPYC), summing to 37 min.", "Our DFT code, r²SCAN DFPT permittivity and Born charges with their ground state (12 atoms, 48 k-points, 256-point k-mesh for the field's response in a reduced basis): 7.1 min on 16 vCPUs (AMD EPYC).", "phonopy, phonon spectrum and thermal properties from given force constants (12 atoms): 3 s on 4 vCPUs (AMD EPYC).", "phonopy, phonon density of states from given force constants (12 atoms): 2 s on 4 vCPUs (Intel Xeon).", "phonopy, phonon dispersion from given force constants (12 atoms): 2 s on 4 vCPUs (AMD EPYC).", "Together these used 12 vCPU-hours."]}}